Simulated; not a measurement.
{"material": "amorphous SiO₂/largely crystalline HfO₂ with an oxide layer of 50% Ge and 50% V, at 3.6×10¹⁴ cations/cm²", "family": "thinner and thicker dipole layers between amorphous silica and largely crystalline hafnia", "design": {"dopant": "V", "codopant": "Ge", "share": 50, "cations": 4}, "added_cations_1e14_per_cm2": {"Ge": 1.81, "V": 1.81}, "method": "Learned potentials made this structure. NEP89 quenched the two films, and PET-MAD relaxed them, and then, with every mass set to 25 u, melted the middle of the stack at 5000 K, held it at 3200 K for 4.5 ps, cooled it to 1400 K in 9 ps and then to 100 K, and relaxed it. r²SCAN at 500 eV (PAW, Γ point, dipole correction) then relaxed it for up to 12 steps, towards 0.12 eV/Å. Atoms tagged 0 stayed where the potentials put them, and those tagged 2 moved as one body. The undoped stacks' and crystalline oxides' values were calculated beforehand in the DFT code, with the same PAW files. A threshold shift is the vacuum step of a blank, which is the same stack with a layer of HfO₂, less this stack's. The blank's layer has as many cations as this one. What HSE06 adds to the blank is taken from a blank with eight. No cell was tested for whether bonds still join the silica to the hafnia.", "check_against_measurements": "At this dose the method failed its check. With La, Al and Y, mean shifts from the blank were 0.165 V off, where predicting no shift gives 0.166, though the three came out in the measured order. From the stack with no layer, which wasn't the check's zero, they were 0.05 V off. The measured values were interpolated or scaled from other doses, and the other elements and quantities are unchecked at this one. No measured shift was compared for Ge. No measured shift was compared for V.", "limits": "There is no silicon channel, gate metal or fixed charge, and the layer was put at the interface by hand. The potentials have no explicit long-range electrostatics. PET-MAD's energies favour large dipoles more than r²SCAN's do, so it probably exaggerates differences between layers. The slab's free faces can set its gap. The melt's height is fixed by an assumed volume for each oxide, which the added thickness mostly repeats.", "note": "This is one small glass. Its step scatters from glass to glass by 0.6 to 1.2 V, depending on the layer, so only the mean of many is a prediction. A state's shares are as the DFT code divides it among the atoms, and another division would give other shares.", "zero_of_the_shifts": "The blank only adds HfO₂ to HfO₂, which should shift nothing, yet its vacuum step lies 0.21 ± 0.05 V from that of the stack with no layer, for an unknown cause. So the zero of these shifts is unsure by about that much, and those from the blank were mostly more negative than the measured ones. This layer's mean shift is negative from the blank and positive from the stack with no layer, so the calculation doesn't show which way it moves a threshold.", "threshold_shift_of_all_cells_V": {"mean": -0.14, "standard_error": 0.072, "cells": 121, "mean_from_the_stack_with_no_layer": 0.063}, "r2SCAN": {"vacuum_step_hafnia_less_silica_eV": -1.875, "slab_gap_eV": 2.822, "highest_filled_state_shares": {"Si": 0.0, "O": 0.96, "Hf": 0.03, "V": 0.0, "Ge": 0.01}, "lowest_empty_state_shares": {"Si": 0.0, "O": 0.28, "Hf": 0.04, "V": 0.67, "Ge": 0.0}, "threshold_shift_V": 0.163, "largest_force_left_eV_per_angstrom": 0.263, "dopants": {"Ge": {"effective_coordination_number": 3.66, "oxygen_bond_angstrom": 1.737, "share_of_its_oxygens_on_Si": 0.38, "share_of_its_oxygens_on_Hf": 0.75}, "V": {"effective_coordination_number": 3.89, "oxygen_bond_angstrom": 1.705, "share_of_its_oxygens_on_Si": 0.12, "share_of_its_oxygens_on_Hf": 0.88}}, "Si_O_Si_bridges": 43, "oxygens_on_one_Si": 10, "O_O_bonds": 0}, "structure_from_the_learned_potentials": {"cell_angstrom": [10.5, 10.5, 28.0], "elements": "Si O Si O O O O Si Si Si O Si Si O O O O O Si O O O Si Si O O Si O O Si Si O Si O O O O O Si O O Si O O O O O Si Si O O O O Si Si O O O O O O Si Si O O O O Si O Si O O O Hf Hf O Hf Hf O Hf Hf O O O O O O O O O Hf Hf Hf O O O O O O O Hf Hf Hf Hf O O O O Hf O O O Hf O O Hf O O O O O Hf O O O O O Hf O O O O Hf O Hf Hf Hf Hf O O O O O Hf O O V O O O Ge O O O Ge V O", "tags": "1111100100001101100111010101011000010011100001010010110000011100101110112221112112112111112221111212111212121111121222121121221211121111121112211111111111111", "positions_angstrom": [[6.319, 6.739, 9.652], [4.288, 8.501, 15.378], [1.524, 3.994, 10.443], [5.487, 0.558, 14.558], [7.337, 0.212, 9.937], [4.228, 0.771, 5.974], [3.615, 0.023, 8.328], [10.455, 6.57, 10.156], [8.544, 1.323, 6.089], [1.654, 8.799, 6.594], [7.317, 7.693, 6.071], [6.32, 3.353, 6.126], [8.032, 5.708, 11.75], [7.472, 3.001, 9.934], [10.498, 6.438, 8.515], [6.587, 5.896, 11.042], [8.92, 6.331, 10.561], [3.289, 8.769, 6.425], [4.272, 9.977, 6.943], [6.641, 8.271, 9.984], [10.16, 8.584, 13.61], [8.381, 6.261, 13.212], [1.027, 1.058, 5.805], [6.021, 2.996, 9.163], [3.034, 5.487, 7.99], [5.091, 2.03, 10.073], [7.544, 6.204, 6.713], [0.428, 7.937, 10.957], [8.376, 9.32, 7.954], [5.051, 2.184, 11.679], [8.009, 2.65, 11.437], [3.107, 3.1, 7.1], [0.102, 6.146, 6.935], [7.594, 2.522, 5.541], [7.888, 10.376, 5.674], [9.308, 1.749, 11.68], [9.104, 5.886, 6.406], [1.35, 9.315, 8.135], [2.694, 8.742, 15.611], [9.914, 0.392, 9.674], [0.712, 5.326, 10.863], [2.081, 4.222, 7.635], [1.308, 1.248, 7.41], [0.946, 4.78, 6.628], [2.177, 1.953, 5.027], [0.997, 2.691, 11.24], [8.712, 1.345, 7.734], [7.226, 9.406, 10.923], [7.343, 9.203, 6.674], [6.665, 4.953, 6.133], [6.704, 1.86, 12.22], [1.139, 9.95, 5.547], [6.281, 9.696, 12.194], [3.969, 5.311, 9.323], [8.544, 0.18, 8.858], [5.803, 9.532, 7.066], [6.145, 2.661, 7.604], [0.892, 7.412, 6.285], [7.179, 6.339, 8.292], [8.282, 4.11, 12.09], [1.259, 3.643, 8.89], [0.359, 1.15, 10.808], [2.012, 0.276, 8.522], [4.918, 3.121, 5.289], [3.076, 4.554, 10.465], [10.025, 1.533, 5.445], [1.783, 0.754, 10.018], [10.207, 8.958, 12.036], [5.304, 4.427, 9.114], [3.613, 2.255, 5.8], [4.68, 6.744, 9.54], [8.693, 9.067, 11.477], [2.025, 9.678, 21.124], [9.031, 8.007, 22.255], [0.292, 5.57, 20.646], [3.76, 6.332, 18.673], [9.063, 2.663, 20.032], [9.104, 9.006, 15.276], [9.04, 4.58, 21.152], [3.716, 3.033, 16.978], [5.405, 7.614, 18.48], [7.282, 6.762, 22.382], [7.292, 3.655, 19.575], [7.244, 1.107, 19.817], [5.529, 1.614, 21.829], [9.138, 1.652, 18.134], [5.798, 9.629, 17.866], [4.067, 3.086, 14.943], [3.707, 8.795, 19.028], [5.339, 1.762, 18.162], [3.772, 0.279, 21.662], [7.273, 0.278, 21.673], [5.528, 8.015, 22.248], [5.834, 6.823, 16.622], [3.76, 3.605, 19.413], [2.4, 9.451, 17.068], [3.66, 1.076, 16.337], [3.784, 9.201, 22.965], [1.963, 1.766, 18.047], [9.032, 1.61, 21.845], [0.28, 0.494, 17.807], [9.016, 4.82, 14.513], [3.974, 0.094, 18.078], [3.792, 5.573, 20.645], [5.477, 4.132, 17.018], [2.03, 1.614, 21.827], [2.385, 4.484, 16.692], [2.02, 7.108, 20.448], [4.753, 4.598, 13.852], [3.694, 1.064, 19.86], [9.382, 7.394, 16.372], [7.134, 8.62, 14.93], [1.979, 2.629, 20.019], [5.542, 4.587, 21.142], [10.342, 0.189, 15.771], [0.271, 0.276, 21.672], [5.522, 7.107, 20.442], [3.781, 6.76, 22.385], [4.029, 1.23, 12.39], [0.277, 9.196, 22.973], [8.517, 9.591, 17.467], [7.27, 0.676, 17.808], [7.271, 9.199, 22.973], [0.32, 5.394, 14.849], [2.041, 4.584, 21.143], [0.282, 6.756, 22.392], [7.321, 6.762, 18.77], [7.296, 5.571, 20.644], [0.273, 3.663, 19.615], [9.432, 2.935, 14.307], [4.937, 3.721, 12.142], [5.53, 9.679, 21.113], [3.404, 1.01, 14.296], [8.307, 4.614, 16.455], [10.302, 1.272, 13.937], [9.191, 7.692, 18.316], [5.542, 2.678, 20.038], [2.027, 8.01, 22.253], [0.373, 9.054, 18.558], [0.334, 6.426, 18.69], [0.322, 1.112, 19.872], [9.034, 7.103, 20.447], [9.025, 9.674, 21.127], [2.024, 7.704, 18.45], [2.342, 9.714, 14.413], [5.625, 6.481, 13.933], [6.906, 3.689, 16.192], [6.729, 4.09, 14.522], [3.047, 5.585, 14.099], [1.622, 1.859, 14.12], [1.926, 5.563, 15.41], [0.406, 10.498, 12.089], [8.383, 0.209, 14.012], [2.048, 7.27, 16.125], [6.739, 0.304, 13.476], [5.767, 7.616, 15.154], [7.221, 2.022, 16.312]]}, "structure_after_r2SCAN": {"cell_angstrom": [10.5, 10.5, 28.0], "elements": "Si O Si O O O O Si Si Si O Si Si O O O O O Si O O O Si Si O O Si O O Si Si O Si O O O O O Si O O Si O O O O O Si Si O O O O Si Si O O O O O O Si Si O O O O Si O Si O O O Hf Hf O Hf Hf O Hf Hf O O O O O O O O O Hf Hf Hf O O O O O O O Hf Hf Hf Hf O O O O Hf O O O Hf O O Hf O O O O O Hf O O O O O Hf O O O O Hf O Hf Hf Hf Hf O O O O O Hf O O V O O O Ge O O O Ge V O", "tags": "1111100100001101100111010101011000010011100001010010110000011100101110112221112112112111112221111212111212121111121222121121221211121111121112211111111111111", "positions_angstrom": [[6.279, 6.763, 9.618], [4.074, 8.526, 15.834], [1.487, 3.99, 10.422], [5.223, 0.434, 14.438], [7.305, 0.241, 9.896], [4.228, 0.771, 5.974], [3.615, 0.023, 8.328], [10.425, 6.564, 10.154], [8.544, 1.323, 6.089], [1.654, 8.799, 6.594], [7.317, 7.693, 6.071], [6.32, 3.353, 6.126], [7.943, 5.732, 11.79], [7.432, 2.959, 9.941], [10.498, 6.438, 8.515], [6.533, 5.987, 11.041], [8.915, 6.306, 10.639], [3.289, 8.769, 6.425], [4.272, 9.977, 6.943], [6.607, 8.305, 9.878], [10.055, 8.531, 13.522], [8.161, 6.308, 13.278], [1.027, 1.058, 5.805], [5.999, 3.006, 9.152], [3.034, 5.487, 7.99], [5.012, 2.067, 10.031], [7.544, 6.204, 6.713], [0.374, 7.968, 10.893], [8.376, 9.32, 7.954], [4.933, 2.254, 11.627], [7.88, 2.677, 11.483], [3.107, 3.1, 7.1], [0.102, 6.146, 6.935], [7.594, 2.522, 5.541], [7.888, 10.376, 5.674], [9.164, 1.81, 11.887], [9.104, 5.886, 6.406], [1.35, 9.315, 8.135], [2.474, 8.771, 15.564], [9.872, 0.486, 9.72], [0.719, 5.337, 10.85], [2.081, 4.222, 7.635], [1.308, 1.248, 7.41], [0.946, 4.78, 6.628], [2.177, 1.953, 5.027], [0.908, 2.685, 11.211], [8.712, 1.345, 7.734], [7.16, 9.422, 10.848], [7.343, 9.203, 6.674], [6.665, 4.953, 6.133], [6.541, 1.867, 12.218], [1.139, 9.95, 5.547], [6.154, 9.692, 12.074], [3.956, 5.315, 9.326], [8.544, 0.18, 8.858], [5.803, 9.532, 7.066], [6.145, 2.661, 7.604], [0.892, 7.412, 6.285], [7.179, 6.339, 8.292], [8.085, 4.142, 12.087], [1.242, 3.632, 8.874], [0.417, 1.115, 10.811], [2.012, 0.276, 8.522], [4.918, 3.121, 5.289], [3.054, 4.518, 10.444], [10.025, 1.533, 5.445], [1.812, 0.738, 10.025], [10.149, 8.98, 11.971], [5.31, 4.454, 9.119], [3.613, 2.255, 5.8], [4.638, 6.76, 9.526], [8.618, 9.095, 11.436], [1.786, 9.524, 20.849], [8.792, 7.852, 21.979], [0.053, 5.416, 20.371], [3.547, 6.145, 18.419], [8.833, 2.502, 19.769], [8.885, 8.995, 15.069], [8.802, 4.426, 20.876], [3.43, 2.981, 16.839], [5.142, 7.408, 18.177], [7.043, 6.607, 22.107], [7.069, 3.491, 19.332], [7.064, 0.953, 19.566], [5.291, 1.46, 21.553], [8.94, 1.474, 17.894], [5.706, 9.448, 17.764], [3.922, 3.11, 14.817], [3.472, 8.617, 18.696], [5.19, 1.551, 17.963], [3.534, 0.125, 21.386], [7.035, 0.124, 21.398], [5.29, 7.861, 21.972], [5.837, 6.712, 16.287], [3.531, 3.428, 19.167], [1.98, 9.555, 16.934], [3.423, 1.038, 16.174], [3.545, 9.047, 22.689], [1.651, 1.848, 17.762], [8.793, 1.456, 21.569], [0.169, 0.382, 17.552], [8.825, 5.216, 14.847], [3.894, -0.094, 17.795], [3.553, 5.419, 20.369], [5.247, 4.016, 17.065], [1.792, 1.46, 21.551], [2.162, 4.476, 16.516], [1.782, 6.953, 20.172], [4.653, 4.662, 13.798], [3.4, 0.843, 19.546], [8.966, 7.103, 16.005], [6.884, 8.708, 14.7], [1.734, 2.492, 19.763], [5.303, 4.433, 20.866], [10.101, 0.158, 15.593], [0.032, 0.122, 21.396], [5.284, 6.952, 20.167], [3.543, 6.605, 22.11], [3.826, 1.358, 12.285], [0.038, 9.042, 22.698], [8.305, 9.371, 17.162], [7.115, 0.538, 17.558], [7.032, 9.045, 22.698], [0.219, 5.492, 14.591], [1.802, 4.43, 20.868], [0.043, 6.601, 22.116], [7.067, 6.573, 18.526], [7.058, 5.417, 20.369], [0.028, 3.522, 19.37], [9.222, 3.237, 14.535], [4.897, 3.791, 12.102], [5.292, 9.525, 20.837], [3.159, 1.027, 14.143], [8.057, 4.525, 16.717], [9.94, 1.582, 13.924], [8.901, 7.473, 18.023], [5.334, 2.529, 19.78], [1.789, 7.856, 21.978], [0.047, 8.876, 18.342], [0.07, 6.271, 18.394], [0.132, 0.956, 19.604], [8.796, 6.949, 20.171], [8.786, 9.52, 20.852], [1.704, 7.654, 18.253], [2.353, 9.619, 14.248], [5.242, 6.751, 13.721], [6.69, 3.667, 16.209], [6.549, 4.367, 14.621], [2.95, 5.639, 14.026], [1.36, 1.854, 14.079], [1.768, 5.583, 15.254], [0.352, 10.492, 12.056], [8.175, 0.242, 13.972], [1.797, 7.294, 16.013], [6.529, 0.271, 13.391], [5.509, 7.738, 15.014], [6.982, 1.982, 16.138]]}, "run_times": ["melt and quench of 2 cells with the learned potential PET-MAD, 64 runs (157 atoms): 1,964 to 4,456 s each on 4 vCPUs (AMD EPYC, Intel Xeon).", "r²SCAN relaxation, 128 runs (157 atoms): 90 to 927 s each on 16 vCPUs (AMD EPYC, Intel Xeon).", "HSE06 single point, 4 runs (157 atoms): 409 to 701 s each on 16 vCPUs (AMD EPYC)."]}